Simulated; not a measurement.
{"formula": "Cu2GeS3", "space_group": "Cc", "property": "sound speeds, the Debye temperature, and rough estimates of the thermal conductivity", "method": {"name": "Christoffel's equation for sound, starting from the crystal as relaxed in LAK", "program": "VASP 6.6.1", "run_in": "LAK", "by_quantity": ["Debye temperature, longitudinal speed of sound, transverse speed of sound: LAK, from the elastic constants"], "in_general": "The elastic constants, from strained cells in the ground state's own method, give the speeds and the Debye temperature. Cahill's model gives the conductivity of a glass, and Slack's formula a rough one for the crystal, with no scattering calculated and the anharmonicity guessed from Poisson's ratio. In our test on 51 measured crystals, with r²SCAN's elastic constants, Slack's was typically off by a factor of 2.6, either way. The ground state's own program gives the stresses. Our own scripts fit the elastic constants to them, and apply the published formulas."}, "structure": {"cell": {"a": 6.538, "b": 11.434, "c": 6.554, "beta": 108.89}, "sites": [["Cu", "4a", 0, 0.084, 0], ["Cu", "4a", 0.0011, 0.2501, 0.4924], ["Ge", "4a", 0.0197, 0.4131, 0.0168], ["S", "4a", 0.3827, 0.081, 0.1333], ["S", "4a", 0.38, 0.245, 0.6194], ["S", "4a", 0.3796, 0.4154, 0.1215]], "relaxed_in": "LAK", "starting_structure": "a calculated one from the Materials Project"}, "values": {"longitudinal_sound_speed_of_a_polycrystal_in_km/s": 5.42, "shear_sound_speed_of_a_polycrystal_in_km/s": 2.99, "Debye_mean_of_the_sound_speeds_in_km/s": 3.3, "highest_sound_speed_in_any_direction_in_km/s": 5.94, "lowest_sound_speed_in_any_direction_in_km/s": 2.36, "acoustic_impedance_of_a_polycrystal_in_MRayl": 23.0, "Debye_temperature_from_the_elastic_constants_in_K": 366, "least_lattice_thermal_conductivity_at_300_K_by_Cahill's_model_in_W/(m_K)": 0.8, "lattice_thermal_conductivity_at_300_K_by_Slack's_formula_in_W/(m_K)": 4.7}, "notes_on_the_results": {"notes": ["Sound, from the elastic constants by VASP's LAK: in a polycrystal 5.42 km/s lengthwise and 2.99 in shear, from a bulk modulus of 74.2 GPa, a shear modulus of 37.9 GPa and a density of 4.24 g/cm³. Its acoustic impedance is 23.0 MRayl.", "The three waves' speeds in km/s are 5.81, 3.17 and 2.66 along a; 5.56, 3.46 and 2.43 along b; 5.60, 3.13 and 2.67 along c. Over all directions they range from 2.36 to 5.94.", "Debye temperature: 366 K, from a mean speed of 3.30 km/s, which is over the single crystal's directions and weights the slowest waves most.", "Cahill's model gives 0.80 W/(m K) at 300 K for the conductivity that its lattice would have as a glass, which is roughly the least that it could have.", "Slack's formula gives 4.7 W/(m K) at 300 K, for 12 atoms in the primitive cell and a Grüneisen parameter of 1.67, which is only guessed from Poisson's ratio, 0.28. No scattering of phonons was calculated."]}, "run_times": {"this_calculation": ["The learned potential PET-OMat, finite-difference Hessian to precondition DFT's relaxation, 9 runs (12 atoms): 8 to 11 s each on 4 vCPUs (AMD EPYC), summing to 83 s.", "VASP, LAK relaxation in a fixed cell for the elastic constants, 9 runs (12 atoms, 9×9×9 k-mesh): from 35 min (7 steps) to 3.4 h (20 steps) on 32 vCPUs, summing to 15 h.", "VASP, LAK single point for the elastic constants (12 atoms, 9×9×9 k-mesh): 17 min on 16 vCPUs (AMD EPYC).", "Together these used 470 vCPU-hours."]}}